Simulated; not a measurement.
{"formula": "SnS", "space_group": "Pnma", "property": "quasiparticle band gap", "method": {"name": "G₀W₀ from r²SCAN, without phonons or spin–orbit coupling, but for the values that name the coupling", "program": "dft", "known_error": "In our tests on 16 semiconductors with heavy atoms, none an oxide, G₀W₀ from r²SCAN missed the measured band gap by 0.2 eV on average without spin–orbit coupling, and by 0.13 with it."}, "notes": ["For the gap with spin–orbit coupling, each band edge is moved as the coupling moves it in r²SCAN.", "The DFT code gives the quasiparticle levels, and our own scripts extrapolate them in plane waves and k-points and interpolate them onto a denser mesh of k-points.", "Coordinates of k are in the reciprocal axes of the conventional cell."], "structure": {"cell": {"a": 11.177, "b": 3.956, "c": 4.444}, "sites": [["Sn", "4c", 0.1186, 0.25, 0.1289], ["S", "4c", 0.3501, 0.25, 0.0154]], "relaxed_in": "r²SCAN+rVV10", "starting_structure": "a measured one from the Crystallography Open Database"}, "values": {"band_gap_eV": 1.38, "gap_type": "indirect", "valence_top_at": "near k = (0, 0, 0.46)", "conduction_bottom_at": "near k = (0, 0.32, 0)", "least_direct_gap_eV": 1.69, "least_direct_gap_at": "near k = (0, 0.31, 0)", "numerical_error_eV": 0.06, "quasiparticle_weight_at_valence_top": 0.77, "quasiparticle_weight_at_conduction_bottom": 0.79, "gap_between_the_same_states_in_r²SCAN_eV": 1.01, "gap_between_the_same_states_with_bare_exchange_eV": 4.8, "band_gap_with_spin_orbit_eV": 1.36, "least_direct_gap_with_spin_orbit_eV": 1.67}, "measured": ["The measured band gap is 1.16 eV, an indirect gap, at 20 K, by optical absorption, on a single crystal, taken here to be of the form with space group Pnma (Tołłoczko et al., arXiv:2409.17412, 2024).", "The measured least direct gap is about 1.39 eV, at 27 K, by spectroscopic ellipsometry, on a single crystal (Le et al., arXiv:2007.03449, 2020).", "A measured gap includes the effects of vibrations and of spin–orbit coupling, which usually narrow it, and an optical one is lower again by the exciton's binding. Where the gap is indirect, a value that isn't said to be direct or indirect may be the lowest direct gap.", "Measured: band gap 1.09 eV (orthorhombic, 300 K, direct).", "Measured: band gap 1.16 eV (orthorhombic (GeS-type, Pnma), single crystal, 20 K, x-polarised optical absorption).", "Measured: band gap 1.15 eV (orthorhombic layered, 80 K, optical absorption).", "Measured: smallest direct gap 1.3 eV (orthorhombic, bulk).", "Measured: smallest direct gap 1.28 eV (orthorhombic puckered-layer (Pmcn), 300 K, polarized reflection/transmission).", "Measured: smallest direct gap 1.5 eV (orthorhombic alpha)."], "ground_state": {"method": "r²SCAN+rVV10", "program": "dft", "energy_above_hull_meV_per_atom": 0, "band_gap_eV": 0.98, "band_gap_with_spin_orbit_eV": 0.96, "magnetic_order": "none"}, "notes_on_the_results": {"notes": ["G₀W₀ starts from r²SCAN without rVV10, whose gap on this structure is 1.01 eV.", "On 64 k-points, with the screening and the empty bands cut off at 100 eV, G₀W₀'s gap is an unconverged 1.21 eV. Extrapolating the mesh, from 32 and 64 points, changes that by 0.00 eV. Extrapolating the basis, by runs with harder PAW files and cutoffs of up to 260 eV on a coarser mesh, and by a remainder that is fitted to higher cutoffs in small cells, changes it by +0.17 eV. An edge lies between the mesh's points, where the correction is interpolated. The numerical error is about ±0.06 eV, mostly from the basis."]}, "run_times": {"this_property": ["G₀W₀@r²SCAN quasiparticle energies with their ground state, 4 runs (8 atoms): from 37 s (4 k-points, 486 bands, 100 eV screening cutoff) to 6.3 min (32 k-points, 486 bands, 100 eV screening cutoff) on 4 vCPUs, summing to 12 min.", "G₀W₀@r²SCAN quasiparticle energies with their ground state, 2 runs (8 atoms): 5.8 min (4 k-points, 1,927 bands, 260 eV screening cutoff) and 7.3 min (64 k-points, 486 bands, 100 eV screening cutoff) on 16 vCPUs (AMD EPYC).", "r²SCAN+rVV10 single point with band energies, 2 runs (8 atoms, 50 k-points): 9 s (bands at 5 k-points) and 10 s (bands at 16 k-points) on 4 vCPUs.", "r²SCAN single point, 2 runs (8 atoms): 6 s (50 k-points) and 12 s (210 k-points) on 4 vCPUs (AMD EPYC).", "r²SCAN single point with band energies, 5 runs (8 atoms, 50 k-points): from 4 s (bands at 5 k-points) to 16 s (bands at 91 k-points) on 4 vCPUs (AMD EPYC), summing to 54 s.", "r²SCAN+SOC single point with band energies (8 atoms, 50 k-points, with a search for the band edges): 2.0 min on 16 vCPUs (Intel Xeon).", "Together these used 5.0 vCPU-hours."]}}